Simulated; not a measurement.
{"series": "AlN with 2 X on cation sites and 2 Ti on cation sites, in a cell of 48 formula units, stress-free", "what_changes": "the element X", "about": "These values are gathered from the members' own records, and the series may have further members that aren't given here. A pair of members is compared in the methods that have both. The methods disagree on it if two put it in opposite orders, each by more than any stated margin, and it's otherwise too close to tell if one is within that margin. Signs are counted likewise. A percentage is null where the mean size is within the margin. Agreement between methods doesn't show that they're right.", "quantities": [{"quantity": "the rock salt phase's energy over the wurtzite phase's, in meV per formula unit", "methods_and_checks": ["DFT, from structures that the learned potential PET-MAD proposed. Each semilocal functional has its own relaxations, and any other method is a single point on those of r²SCAN+rVV10. Rock salt's cations are always quasi-random. The nearest checks against measurements follow, for r²SCAN+rVV10. The dopant's share past which rock salt is lower than wurtzite, against where it first appears in films: 33% off on 4 values (mark 25%). This missed our marks. It's 49% against 35 to 40% in AlScN, 37% against 58% in ZnMgO, and 19% against 30% in AlCrN."], "members": [{"member": "Mg", "r²SCAN+rVV10": 254.9, "r²SCAN": 297.0, "PBEsol": 167.4, "LDA": 150.0, "HSE06": 249.1}, {"member": "Ca", "r²SCAN+rVV10": 287.4, "r²SCAN": 329.9, "PBEsol": 194.7, "LDA": 178.3, "HSE06": 283.5}, {"member": "Zn", "r²SCAN+rVV10": 298.6, "r²SCAN": 341.2, "PBEsol": 210.6, "LDA": 196.0, "HSE06": 292.8}, {"member": "Be", "r²SCAN+rVV10": 287.9, "r²SCAN": 328.5, "PBEsol": 197.8, "LDA": 182.3, "HSE06": 279.7}, {"member": "Sr", "r²SCAN+rVV10": 357.6, "r²SCAN": 399.3, "PBEsol": 259.0, "LDA": 247.3, "HSE06": 351.4}], "agreement": {"margin": 2.0, "all methods": {"on_each_member's_sign": {"agree": 5, "disagree": 0}, "on_each_pair's_order": {"agree": 9, "disagree": 1}}, "r²SCAN against r²SCAN+rVV10": {"on_each_member's_sign": {"agree": 5, "disagree": 0}, "on_each_pair's_order": {"agree": 9, "disagree": 0, "too_close_to_tell": 1}, "mean_difference": 41.9, "mean_absolute_difference_as_percent_of_the_mean_size": 14.1, "mean_absolute_difference_in_changes_between_members_as_percent_of_their_mean_size": 2.2}, "PBEsol against r²SCAN+rVV10": {"on_each_member's_sign": {"agree": 5, "disagree": 0}, "on_each_pair's_order": {"agree": 9, "disagree": 0, "too_close_to_tell": 1}, "mean_difference": -91.4, "mean_absolute_difference_as_percent_of_the_mean_size": 30.7, "mean_absolute_difference_in_changes_between_members_as_percent_of_their_mean_size": 12.4}, "LDA against r²SCAN+rVV10": {"on_each_member's_sign": {"agree": 5, "disagree": 0}, "on_each_pair's_order": {"agree": 9, "disagree": 0, "too_close_to_tell": 1}, "mean_difference": -106.0, "mean_absolute_difference_as_percent_of_the_mean_size": 35.8, "mean_absolute_difference_in_changes_between_members_as_percent_of_their_mean_size": 9.0}, "HSE06 against r²SCAN+rVV10": {"on_each_member's_sign": {"agree": 5, "disagree": 0}, "on_each_pair's_order": {"agree": 9, "disagree": 0, "too_close_to_tell": 1}, "mean_difference": -5.98, "mean_absolute_difference_as_percent_of_the_mean_size": 2.0, "mean_absolute_difference_in_changes_between_members_as_percent_of_their_mean_size": 4.2}}}, {"quantity": "the wurtzite phase's gap, in eV", "methods_and_checks": ["DFT, from structures that the learned potential PET-MAD proposed. Each semilocal functional has its own relaxations, and any other method is a single point on those of r²SCAN+rVV10. The gap counts a defect's level. The nearest checks against measurements follow. The HSE06 gap, against AlScN, AlBN, AlYN and ZnMgO films: 12% off on 13 values (mark 10%); the changes are 39% off; 7 of 8 go the right way. This missed our marks."], "members": [{"member": "Mg", "r²SCAN+rVV10": 3.31, "r²SCAN": 3.31, "PBEsol": 2.91, "LDA": 2.92, "HSE06": 4.39}, {"member": "Ca", "r²SCAN+rVV10": 3.0, "r²SCAN": 3.0, "PBEsol": 2.64, "LDA": 2.63, "HSE06": 4.12}, {"member": "Zn", "r²SCAN+rVV10": 3.1, "r²SCAN": 3.1, "PBEsol": 2.74, "LDA": 2.74, "HSE06": 4.22}, {"member": "Be", "r²SCAN+rVV10": 3.34, "r²SCAN": 3.34, "PBEsol": 2.94, "LDA": 2.94, "HSE06": 4.41}, {"member": "Sr", "r²SCAN+rVV10": 2.79, "r²SCAN": 2.79, "PBEsol": 2.43, "LDA": 2.42, "HSE06": 3.9}], "agreement": {"margin": 0.03, "all methods": {"on_each_member's_sign": {"agree": 5, "disagree": 0}, "on_each_pair's_order": {"agree": 9, "disagree": 0, "too_close_to_tell": 1}}, "r²SCAN against r²SCAN+rVV10": {"on_each_member's_sign": {"agree": 5, "disagree": 0}, "on_each_pair's_order": {"agree": 9, "disagree": 0, "too_close_to_tell": 1}, "mean_difference": 0.0, "mean_absolute_difference_as_percent_of_the_mean_size": 0.0, "mean_absolute_difference_in_changes_between_members_as_percent_of_their_mean_size": 0.0}, "PBEsol against r²SCAN+rVV10": {"on_each_member's_sign": {"agree": 5, "disagree": 0}, "on_each_pair's_order": {"agree": 9, "disagree": 0, "too_close_to_tell": 1}, "mean_difference": -0.376, "mean_absolute_difference_as_percent_of_the_mean_size": 12.1, "mean_absolute_difference_in_changes_between_members_as_percent_of_their_mean_size": 8.5}, "LDA against r²SCAN+rVV10": {"on_each_member's_sign": {"agree": 5, "disagree": 0}, "on_each_pair's_order": {"agree": 9, "disagree": 0, "too_close_to_tell": 1}, "mean_difference": -0.378, "mean_absolute_difference_as_percent_of_the_mean_size": 12.2, "mean_absolute_difference_in_changes_between_members_as_percent_of_their_mean_size": 7.1}, "HSE06 against r²SCAN+rVV10": {"on_each_member's_sign": {"agree": 5, "disagree": 0}, "on_each_pair's_order": {"agree": 9, "disagree": 0, "too_close_to_tell": 1}, "mean_difference": 1.1, "mean_absolute_difference_as_percent_of_the_mean_size": 35.4, "mean_absolute_difference_in_changes_between_members_as_percent_of_their_mean_size": 9.9}}}, {"quantity": "the barrier to uniform reversal by the layered hexagonal structure, in meV per formula unit", "methods_and_checks": ["DFT, from structures that the learned potential PET-MAD proposed. Each semilocal functional has its own relaxations, and any other method is a single point on those of r²SCAN+rVV10. A barrier is its top over the starting state, so it leaves out the larger climb from any lower structure on the way. Barriers have no measured values. The nearest checks against measurements follow, for r²SCAN+rVV10. The steepest slope of a uniform reversal's energy against its polarisation, in stress-free cells, against alloy films' coercive fields: 4.0 times as large on 9 values (mark 50%). This missed our marks. In clamped AlScN it's 6 times. Films switch by nuclei and moving walls. That slope's relative changes, against those of coercive fields: the changes are 39% off; 12 of 14 go the right way. This met our marks."], "members": [{"member": "Mg", "r²SCAN+rVV10": 186.4, "r²SCAN": 195.2, "PBEsol": 156.5, "LDA": 154.1, "HSE06": 185.0}, {"member": "Ca", "r²SCAN+rVV10": 202.5, "r²SCAN": 211.5, "PBEsol": 168.2, "LDA": 165.6, "HSE06": 201.1}, {"member": "Zn", "r²SCAN+rVV10": 205.3, "r²SCAN": 214.4, "PBEsol": 174.0, "LDA": 172.4, "HSE06": 203.6}, {"member": "Be", "r²SCAN+rVV10": 196.0, "r²SCAN": 205.0, "PBEsol": 164.2, "LDA": 161.7, "HSE06": 194.2}, {"member": "Sr", "r²SCAN+rVV10": 239.9, "r²SCAN": 248.9, "PBEsol": 201.0, "LDA": 200.1, "HSE06": 237.0}], "agreement": {"margin": 2.0, "all methods": {"on_each_member's_sign": {"agree": 5, "disagree": 0}, "on_each_pair's_order": {"agree": 10, "disagree": 0}}, "r²SCAN against r²SCAN+rVV10": {"on_each_member's_sign": {"agree": 5, "disagree": 0}, "on_each_pair's_order": {"agree": 10, "disagree": 0}, "mean_difference": 8.98, "mean_absolute_difference_as_percent_of_the_mean_size": 4.4, "mean_absolute_difference_in_changes_between_members_as_percent_of_their_mean_size": 0.5}, "PBEsol against r²SCAN+rVV10": {"on_each_member's_sign": {"agree": 5, "disagree": 0}, "on_each_pair's_order": {"agree": 10, "disagree": 0}, "mean_difference": -33.2, "mean_absolute_difference_as_percent_of_the_mean_size": 16.1, "mean_absolute_difference_in_changes_between_members_as_percent_of_their_mean_size": 18.1}, "LDA against r²SCAN+rVV10": {"on_each_member's_sign": {"agree": 5, "disagree": 0}, "on_each_pair's_order": {"agree": 10, "disagree": 0}, "mean_difference": -35.2, "mean_absolute_difference_as_percent_of_the_mean_size": 17.1, "mean_absolute_difference_in_changes_between_members_as_percent_of_their_mean_size": 16.3}, "HSE06 against r²SCAN+rVV10": {"on_each_member's_sign": {"agree": 5, "disagree": 0}, "on_each_pair's_order": {"agree": 10, "disagree": 0}, "mean_difference": -1.84, "mean_absolute_difference_as_percent_of_the_mean_size": 0.9, "mean_absolute_difference_in_changes_between_members_as_percent_of_their_mean_size": 2.9}}}, {"quantity": "the barrier on the lowest free path found, in meV per formula unit", "methods_and_checks": ["DFT, from structures that the learned potential PET-MAD proposed. Each semilocal functional has its own relaxations, and any other method is a single point on those of r²SCAN+rVV10. A barrier is its top over the starting state, so it leaves out the larger climb from any lower structure on the way. On a free path the rows of atoms needn't reverse in step, so its barrier depends on the cell's size. The main method is r²SCAN+rVV10. The other methods have only the saddle that is highest in the main one. Barriers have no measured values. The nearest checks against measurements follow, for r²SCAN+rVV10. The steepest slope of a uniform reversal's energy against its polarisation, in stress-free cells, against alloy films' coercive fields: 4.0 times as large on 9 values (mark 50%). This missed our marks. In clamped AlScN it's 6 times. Films switch by nuclei and moving walls. That slope's relative changes, against those of coercive fields: the changes are 39% off; 12 of 14 go the right way. This met our marks."], "members": [{"member": "Mg", "r²SCAN+rVV10": 88.2, "r²SCAN": 84.7, "PBEsol": 85.9, "LDA": 89.2, "HSE06": 85.1}, {"member": "Ca", "r²SCAN+rVV10": 80.8, "r²SCAN": 77.3, "PBEsol": 78.6, "LDA": 81.9, "HSE06": 77.4}, {"member": "Zn", "r²SCAN+rVV10": 87.7, "r²SCAN": 84.2, "PBEsol": 85.1, "LDA": 88.7, "HSE06": 84.4}, {"member": "Be", "r²SCAN+rVV10": 83.6, "r²SCAN": 80.3, "PBEsol": 81.6, "LDA": 84.5, "HSE06": 80.8}, {"member": "Sr", "r²SCAN+rVV10": 81.1, "r²SCAN": 77.8, "PBEsol": 78.6, "LDA": 81.9, "HSE06": 77.7}], "agreement": {"margin": 2.0, "all methods": {"on_each_member's_sign": {"agree": 5, "disagree": 0}, "on_each_pair's_order": {"agree": 8, "disagree": 0, "too_close_to_tell": 2}}, "r²SCAN against r²SCAN+rVV10": {"on_each_member's_sign": {"agree": 5, "disagree": 0}, "on_each_pair's_order": {"agree": 8, "disagree": 0, "too_close_to_tell": 2}, "mean_difference": -3.42, "mean_absolute_difference_as_percent_of_the_mean_size": 4.1, "mean_absolute_difference_in_changes_between_members_as_percent_of_their_mean_size": 2.8}, "PBEsol against r²SCAN+rVV10": {"on_each_member's_sign": {"agree": 5, "disagree": 0}, "on_each_pair's_order": {"agree": 8, "disagree": 0, "too_close_to_tell": 2}, "mean_difference": -2.32, "mean_absolute_difference_as_percent_of_the_mean_size": 2.8, "mean_absolute_difference_in_changes_between_members_as_percent_of_their_mean_size": 7.0}, "LDA against r²SCAN+rVV10": {"on_each_member's_sign": {"agree": 5, "disagree": 0}, "on_each_pair's_order": {"agree": 8, "disagree": 0, "too_close_to_tell": 2}, "mean_difference": 0.96, "mean_absolute_difference_as_percent_of_the_mean_size": 1.1, "mean_absolute_difference_in_changes_between_members_as_percent_of_their_mean_size": 3.3}, "HSE06 against r²SCAN+rVV10": {"on_each_member's_sign": {"agree": 5, "disagree": 0}, "on_each_pair's_order": {"agree": 8, "disagree": 0, "too_close_to_tell": 2}, "mean_difference": -3.2, "mean_absolute_difference_as_percent_of_the_mean_size": 3.8, "mean_absolute_difference_in_changes_between_members_as_percent_of_their_mean_size": 7.0}}}, {"quantity": "the polarisation that reverses by the layered hexagonal structure, in μC/cm²", "methods_and_checks": ["DFT, from structures that the learned potential PET-MAD proposed. Each semilocal functional has its own relaxations, and any other method is a single point on those of r²SCAN+rVV10. The nearest checks against measurements follow, for r²SCAN+rVV10. The polarisation, against the remanent one of AlScN, AlBN, AlYN, AlGdN, GaScN and ZnMgO films: 7% off on 15 values (mark 10%); the changes are 37% off; 6 of 6 go the right way. This met our marks."], "members": [{"member": "Mg", "r²SCAN+rVV10": 132.4, "r²SCAN": 132.2, "PBEsol": 131.2, "LDA": 133.3}, {"member": "Ca", "r²SCAN+rVV10": 130.9, "r²SCAN": 130.7, "PBEsol": 129.8, "LDA": 131.8}, {"member": "Zn", "r²SCAN+rVV10": 133.3, "r²SCAN": 133.1, "PBEsol": 132.2, "LDA": 134.4}, {"member": "Be", "r²SCAN+rVV10": 134.1, "r²SCAN": 134.0, "PBEsol": 133.0, "LDA": 135.1}, {"member": "Sr", "r²SCAN+rVV10": 130.6, "r²SCAN": 130.3, "PBEsol": 129.5, "LDA": 131.5}], "agreement": {"margin": 0.3, "all methods": {"on_each_member's_sign": {"agree": 5, "disagree": 0}, "on_each_pair's_order": {"agree": 9, "disagree": 0, "too_close_to_tell": 1}}, "r²SCAN against r²SCAN+rVV10": {"on_each_member's_sign": {"agree": 5, "disagree": 0}, "on_each_pair's_order": {"agree": 9, "disagree": 0, "too_close_to_tell": 1}, "mean_difference": -0.2, "mean_absolute_difference_as_percent_of_the_mean_size": 0.2, "mean_absolute_difference_in_changes_between_members_as_percent_of_their_mean_size": 4.3}, "PBEsol against r²SCAN+rVV10": {"on_each_member's_sign": {"agree": 5, "disagree": 0}, "on_each_pair's_order": {"agree": 9, "disagree": 0, "too_close_to_tell": 1}, "mean_difference": -1.12, "mean_absolute_difference_as_percent_of_the_mean_size": 0.8, "mean_absolute_difference_in_changes_between_members_as_percent_of_their_mean_size": 2.1}, "LDA against r²SCAN+rVV10": {"on_each_member's_sign": {"agree": 5, "disagree": 0}, "on_each_pair's_order": {"agree": 9, "disagree": 0, "too_close_to_tell": 1}, "mean_difference": 0.96, "mean_absolute_difference_as_percent_of_the_mean_size": 0.7, "mean_absolute_difference_in_changes_between_members_as_percent_of_their_mean_size": 5.3}}}]}